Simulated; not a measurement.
{"formula": "PbUTaS6", "space_group": "P-31c", "property": "Bader charges", "method": {"name": "r²SCAN+rVV10, with Bader's analysis of the density", "program": "our DFT code", "known_error": "In our tests on over 100 crystals, our DFT code's and VASP's mean charges of an element differed by 0.01 e in the median, and by about 0.3 e at most, in perchlorates, where our DFT code's match a calculation with all the electrons."}, "notes": ["A Bader charge is not an oxidation state: in a salt it's usually smaller, and in an alloy it also counts how the atoms share the space.", "Our own script averages the atoms' charges, and gives any maximum of the density on a bond between two like atoms of a non-metal or metalloid to those atoms.", "The values leave out spin–orbit coupling.", "The remaining notes are on the crystal's structure and ground state.", "A partly filled 5f shell has several states in r²SCAN, and a calculation can end in one that is up to 0.1 eV per atom above the lowest, with another gap and another ranking of the magnetic orders.", "The ground state's moments on uranium are the spins alone, without the orbital moments that spin–orbit coupling brings. The real moments on uranium, and their order, may be quite different, or they may vanish.", "r²SCAN puts the filled 5f levels of uranium too high and the empty ones too low, so the real gap may be much wider than r²SCAN's.", "The ground state's band edges weren't searched for again with spin–orbit coupling, so its gap with that may be too wide. The ground state's two gaps alone don't show whether spin–orbit coupling has inverted the bands.", "With spin–orbit coupling a gap in r²SCAN+rVV10 is usually too narrow, unless the bands are inverted, so it needn't be nearer the real one than the gap without.", "r²SCAN+rVV10 can choose the wrong magnetic order, or give one to a crystal that really has none."], "structure": {"cell": {"a": 6.563, "c": 12.145}, "sites": [["Pb", "2b", 0, 0, 0], ["U", "2c", "1/3", "2/3", 0.25], ["Ta", "2d", "2/3", "1/3", 0.25], ["S", "12i", 0.0187, 0.3809, 0.6317]], "relaxed_in": "r²SCAN+rVV10", "starting_structure": "a calculated one from the Alexandria database"}, "values": {"mean_charges_e": {"Pb": 1.2, "U": 2.18, "Ta": 2.24, "S": -0.93}, "mean_basin_volumes_Å3": {"Pb": 24.4, "U": 18.3, "Ta": 12.0, "S": 28.6}}, "ground_state": {"method": "r²SCAN+rVV10", "program": "our DFT code", "energy_above_hull_meV_per_atom": 51, "magnetic_order": "antiferromagnetic"}, "run_times": {"this_property": ["Our DFT code, r²SCAN+rVV10 single point with Bader charges (36 atoms, 54 k-points, spin-polarised): 2.6 min on 16 vCPUs (Intel Xeon)."]}}